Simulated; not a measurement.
{"property": "migration barrier of a dopant or an impurity", "host": "ZrSiO4", "host_structure": "zircon-type", "guest": "Ta", "defect": "interstitial Ta", "charge": 2, "unpaired_electrons": 1, "choice_of_charge": "A rough first look in r²SCAN tried the charges +5, +4, +3 and +2. This one was taken as the lowest of those over part of the gap. It needn't be the stable one at a given Fermi level.", "definition": "The highest point of the lowest path that was found on which the guest can travel without end in at least one direction, counted from the defect's lowest form (a form is a relaxed local minimum), at a fixed charge and spin. As for diffusion in equilibrium, the path needn't pass through that form, though a guest that starts there has to get out of it first. The guest may take a host atom's site while that atom stays beside it (within 3.3 Å for the lowest form, unless the path has a lower one, and about 4.7 Å on the way, or 0.3 Å more in the larger cell). It leaves out the energy to form the defect, and any trapping at others.", "method": "Plane-wave PAW DFT in our DFT code, on the host's r²SCAN lattice, with the supercell fixed and all atoms free. Forms were relaxed from many starts and joined by climbing-image elastic bands, in r²SCAN at 420 eV, in 96 sites with one mean-value k-point. The search then went on from its low forms and hops in 324 sites with the Γ point. In all it took 151 relaxations and 117 bands in r²SCAN. r²SCAN's barrier is from single points on the deciding structures, at 520 eV with one mean-value k-point. HSE06's adds to each of those the change from r²SCAN to HSE06 in the 96-site cell, where both relaxed the forms and the bands. HSE06 had no search of its own. The number of unpaired electrons was held, and a path on which it changes could be lower. A charged cell has a uniform background, and no correction, which would nearly cancel in a barrier. There is no zero-point, thermal, spin–orbit or added dispersion term.", "known_errors": "Against measured barriers of interstitials, r²SCAN missed 13 in covalent semiconductors, mostly silicon, by 0.11 eV on average (at worst 0.75 too low); 5 of H, Li and He in TiO₂, SnO₂ and In₂O₃ by 0.42 eV on average (at worst 1.15 too low); and 10 loosely measured ones, most in nitrides, by 0.43 eV on average (at worst 1.15 too low). HSE06 did about as well. None was of a halogen or in HfO₂, ZrO₂ or Al₂O₃, and a measured barrier can include trapping or be along a harder direction. The search can miss a lower form or path. A second one, with other random starts and twice the effort, moved 3 of 97 barriers by over 0.1 eV. VASP, on the same structures, came within 0.02 eV of 18 r²SCAN barriers of closed-shell defects in hosts with a gap, on average, and 0.11 at worst.", "migration_barrier_eV": {"r2SCAN": 0.3, "HSE06": 0.35}, "r2SCAN_barrier_is_for_travel": "along [0 0 1]", "directions": {"about": "These are r²SCAN's as relaxed, and those by extent count from form A. Directions and planes are in the conventional cell, and stand for their equivalents, which together may span more dimensions than one path does. All but the lowest had a lighter search, and so are upper bounds.", "r2SCAN_barriers_by_extent_of_travel_eV": {"along [0 0 1]": 0.3, "in all three dimensions": 2.87}}, "path": {"about": "Structures and energies here are r²SCAN's as relaxed, before the final single points, and energies count from form A. A letter stands for all of a form's copies by symmetry, and a hop may be taken either way. Up to five of the lowest forms are listed, with those on the path. Other atoms than those named may lie well off their sites.", "forms": {"A": {"r2SCAN_energy_eV": 0.0, "is": "Ta between the sites. Nearest to the guest are 6 O at 2.08 to 2.13 Å."}, "B": {"r2SCAN_energy_eV": 1.74, "is": "Ta between the sites, with a displaced Si atom 2.4 Å from it. Nearest to the guest are 2 O at 1.86 to 1.93 Å and 3 O at 2.20 to 2.27 Å."}, "C": {"r2SCAN_energy_eV": 2.12, "is": "Ta on a site of Si, with a displaced Si atom 2.5 Å from it. Nearest to the guest are 4 O at 1.83 to 1.92 Å."}, "D": {"r2SCAN_energy_eV": 2.23, "is": "Ta on a site of Si, with a displaced Si atom 2.5 Å from it. Nearest to the guest are 4 O at 1.83 to 1.91 Å."}, "E": {"r2SCAN_energy_eV": 2.3, "is": "Ta 0.6 Å from a site of Si, with a displaced Si atom 2.3 Å from it. Nearest to the guest are 3 O at 1.83 to 1.88 Å."}}, "hops": [{"hop": 1, "between": ["A", "A"], "largest_moves": "Ta by 1.5 Å", "r2SCAN_energies_along_it_eV": [0.0, 0.12, 0.3, 0.12, 0.0], "is_the_highest": true, "its_moments_or_occupations_change_on_the_way": true}], "a_sequence_of_hops_that_repeats": [1], "at_the_highest_saddle": "Nearest to the guest are 4 O at 2.04 to 2.09 Å and 2 O at 2.30 to 2.31 Å."}, "other_spins_with_energies_over_this_lowest_form": [{"unpaired_electrons": 3, "lowest_form_eV": {"r2SCAN_in_the_smaller_cell": 0.35}, "top_of_its_path_eV": {"r2SCAN_in_the_smaller_cell": 1.51}}], "r2SCAN_as_relaxed_by_sites_in_the_supercell_eV": {"96": 0.36, "324": 0.3, "96, for the larger cell's form and saddle": 0.36}, "structures": {"about": "The cells are the host's r²SCAN ones. The atoms are those within 4.5 Å of the guest, in Å from it, as r²SCAN relaxed them. The saddle needn't lie beside the lowest form.", "space_group": "I4_1/amd (141)", "conventional_cell_ang": [[6.624, 0.0, 0.0], [0.0, 6.624, 0.0], [0.0, 0.0, 5.988]], "supercell_ang": [[-9.935, 9.935, 8.982], [9.935, -9.935, 8.982], [9.935, 9.935, -8.982]], "lowest_form": ["Ta 0.00 0.00 0.00", "O 0.43 -1.39 -1.49", "O -0.43 -1.40 1.49", "O -2.07 -0.38 -0.25", "O 2.07 -0.37 0.25", "O -0.45 1.71 1.18", "O 0.46 1.71 -1.18", "Si 1.90 -1.68 -0.75", "Si -1.90 -1.69 0.74", "Zr -1.82 1.86 -0.82", "Zr 1.82 1.86 0.81", "O 1.68 0.52 2.65", "O -1.68 0.52 -2.65", "Zr 1.77 -1.61 2.28", "Zr -1.77 -1.61 -2.29", "Si -1.71 1.75 2.25", "Si 1.72 1.75 -2.26", "O 1.78 -2.82 0.36", "O -1.78 -2.83 -0.36", "O -2.92 1.81 1.18", "O 2.92 1.82 -1.18", "O -1.69 0.50 3.28", "O 1.70 0.50 -3.29", "O -2.92 -1.71 1.95", "O 2.92 -1.70 -1.95", "O -1.64 3.89 -0.34", "O 1.64 3.89 0.34", "O 1.70 2.98 2.70", "O -1.70 2.98 -2.71", "O -3.85 1.76 -1.18", "O 3.85 1.76 1.18", "O 0.42 -1.56 4.09", "O -0.42 -1.56 -4.10", "Si 1.66 1.73 3.75", "Si -1.66 1.73 -3.75", "Zr -1.72 -1.57 3.83", "Zr 1.72 -1.57 -3.84"], "highest_saddle": ["Ta 0.00 0.00 0.00", "O -0.58 1.89 -0.50", "O 1.88 -0.58 0.51", "O -0.52 -1.80 -0.93", "O -1.79 -0.53 0.95", "O 1.44 0.43 -1.74", "O 0.43 1.43 1.76", "Zr 1.87 1.87 0.01", "Si -1.90 -1.90 0.01", "Zr 1.72 -1.81 -1.51", "Zr -1.81 1.72 1.53", "Si -1.85 1.71 -1.54", "Si 1.71 -1.85 1.56", "O -1.72 0.37 -2.45", "O 0.38 -1.73 2.48", "O -2.99 1.66 -0.41", "O 1.66 -2.99 0.42", "O -2.99 -1.83 -1.13", "O -1.82 -3.00 1.15", "Si 1.56 1.60 -2.94", "Si 1.61 1.56 2.95", "O 0.38 -1.69 -3.35", "O -1.68 0.38 3.37", "O 1.69 2.88 -1.93", "O 2.88 1.69 1.95", "Zr -1.75 -1.73 -3.04", "Zr -1.72 -1.76 3.06", "O 1.58 3.83 0.43", "O 3.84 1.57 -0.41", "O -1.74 3.75 1.10", "O 3.76 -1.74 -1.09", "O -1.83 2.86 -2.64", "O 2.87 -1.84 2.66", "O 0.35 1.61 -4.00", "O 1.62 0.34 4.02"]}, "warnings_in_any_run_including_those_set_aside": {"cutoff_below_recommended": "The cutoff of 420 eV is below the recommended 500 eV.", "changed_orbitals": "An atom's p, d or f electrons moved to other orbitals or atoms between two SCF runs.", "changed_spin": "The magnetic moment of an atom or the cell changed by 0.2 Bohr magnetons between two SCF runs.", "lost_moment": "At the first end point and image 1: An atom or the cell lost its initial magnetic moment.", "barrier_in_doubt": "The path is highest at an end point, so it has no barrier, to the accuracy of force_tolerance.", "neb_electronic_states": "The barrier may be based on energies from two different electronic states.", "neb_end_point": "The first end point is at least 0.076 eV higher than another geometry on the same side of the energy maximum, so the barrier from this end point is underestimated."}, "run_times": ["a first look at one charge, with several r²SCAN relaxations side by side, in our DFT code (97 atoms): 914 s on 16 vCPUs (AMD EPYC).", "a stretch of the search, which is many r²SCAN relaxations and elastic bands, in our DFT code, 6 runs (97 atoms): 3,594 to 7,071 s each on 16 vCPUs (AMD EPYC, Intel Xeon).", "r²SCAN single point, in our DFT code, 6 runs (97 atoms): 19 to 52 s each on 16 vCPUs (AMD EPYC, Intel Xeon).", "a stretch of the search, which is many r²SCAN relaxations and elastic bands, in our DFT code, 2 runs (325 atoms): 1,594 to 7,256 s each on 32 vCPUs (AMD EPYC).", "r²SCAN single point, at the higher cutoff and on the finer mesh, in our DFT code, 2 runs (325 atoms): 205 to 245 s each on 16 vCPUs (AMD EPYC).", "relaxations in r²SCAN and then in HSE06, in our DFT code (97 atoms): 210 s on 16 vCPUs (AMD EPYC).", "elastic bands in r²SCAN and then in HSE06, with their ends' relaxations, in our DFT code (97 atoms): 713 s on 16 vCPUs (AMD EPYC).", "HSE06 single point, in our DFT code (97 atoms): 110 s on 16 vCPUs (AMD EPYC)."]}